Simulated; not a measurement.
{"formula": "Co4Au2Si7", "space_group": "C2/m", "property": "plasma frequency and Fermi velocity", "method": {"name": "r²SCAN", "program": "The DFT code and BoltzTraP2 26.3.1", "known_error": "In our tests on 28 metals, its plasma frequencies missed the measured ones by 13% in the median and were mostly too high, most of all in the magnets Fe and FeSn, at 1.7 and 2.6 times the measured."}, "notes": ["BoltzTraP2 interpolated the bands from 2378 irreducible k-points. The sums over the Fermi surface are at 300 K, without spin–orbit coupling. The plasma frequency is Drude's, unscreened. All electrons are taken to have one mean free path λ, which isn't calculated. Correlations that make electrons heavier are left out.", "The remaining notes are on the crystal's structure and ground state.", "r²SCAN puts the magnetic metals Cr, Fe and Co too low in energy beside many of their compounds, so one that has been made can seem unstable, most of all where that element is among its competing phases."], "values": {"plasma_frequency_eV": 3.85, "rms_fermi_velocity_1e5_m_per_s": 4.13, "resistivity_times_mean_free_path_1e-16_ohm_m2": 15.0, "lowest_plasma_frequency_eV": 2.41, "highest_plasma_frequency_eV": 5.2, "resistivity_times_mean_free_path_along_best_axis_1e-16_ohm_m2": 9.07, "resistivity_times_mean_free_path_along_worst_axis_1e-16_ohm_m2": 33.2}, "structure": {"cell": {"a": 12.68, "b": 3.702, "c": 7.91, "beta": 108.67}, "sites": [["Co", "4i", 0.1603, 0, 0.5856], ["Co", "4i", 0.5004, 0, 0.8382], ["Au", "4i", 0.3071, 0, 0.9021], ["Si", "2a", 0, 0, 0], ["Si", "4i", 0.0051, 0, 0.3395], ["Si", "4i", 0.3454, 0, 0.5904], ["Si", "4i", 0.3478, 0, 0.2463]], "relaxed_in": "r²SCAN", "starting_structure": "a guess, made by putting other elements into another crystal's structure, and relaxing or resizing it with learned potentials"}, "ground_state": {"method": "r²SCAN", "program": "dft", "energy_above_hull_meV_per_atom": 72, "magnetic_order": "none"}, "notes_on_the_results": {"notes": ["The plasma frequency is 5.20 eV along b, 3.40 along [10−1] and 2.41 at 26° from the normal to the ab plane, with a root mean square of 3.85. On their own k-mesh, these sums have 0.45 states per eV and atom at the Fermi level.", "The resistivity times λ is 9.07 × 10⁻¹⁶ Ω m² along b, 16.8 at 6° from [10−1] and 33.2 at 20° from the normal to the ab plane, with a harmonic mean of 15.0."]}, "run_times": {"this_property": ["r²SCAN single point with band energies, 8 runs (13 atoms, 288 k-points): from 13 s (bands at 121 k-points) to 26 s (bands at 1,189 k-points) on 16 vCPUs (AMD EPYC), summing to 2.8 min.", "BoltzTraP2, band interpolation and Boltzmann transport, 4 runs (13 atoms, 6 bands): from 3 s (121 irreducible k-points) to 33 s (2,378 irreducible k-points) on 4 vCPUs (AMD EPYC), summing to 47 s.", "Together these used 48 vCPU-minutes."]}}